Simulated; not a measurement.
{"formula": "Sr2LaSi4", "space_group": "Immm", "property": "relaxed structure and formation energy", "method": {"name": "r²SCAN", "program": "dft", "known_error": "On alloys and other crystals with few anions or none in our tests, it missed measured formation enthalpies by 0.05 eV per atom and volumes by 1.5% on average. Its competing phases and elements may have used any of our builds. Put on one zero, their energies agreed within 0.13 meV per atom in nine of ten, but about one magnetic run in fifty ended in another state."}, "notes": ["A learned potential took the relaxation's first steps, and DFT finished it. No distortion of lower symmetry was looked for, except any that an order of spins or orbitals brings, so the crystal may be unstable against one.", "The hull is built from a list of measured and predicted phases of these elements, in the same method. Most of those were relaxed by a learned potential and then loosely by DFT, which in a few left the potential's cell as it was.", "The states at the Fermi level are averaged over about 0.1 eV.", "A label such as Si1 counts that element's sites, in the structure's order.", "The formation energy is relative to fcc Sr (ferromagnetic in r²SCAN, unlike the real metal; the moments lower that metal by about 8 meV per Sr atom), double hcp La and diamond Si.", "Our list of phases has no other structure of this formula, so none was compared."], "structure": {"cell": {"a": 3.993, "b": 4.659, "c": 18.635}, "sites": [["Sr", "4i", 0, 0, 0.1828], ["La", "2b", 0, 0.5, 0.5], ["Si", "4i", 0, 0, 0.3646], ["Si", "4j", 0.5, 0, 0.4364]], "relaxed_in": "r²SCAN", "before_relaxation": {"source": "a calculated one from the Alexandria database", "space_group": "Immm", "cell": {"a": 4.019, "b": 4.622, "c": 18.652}, "sites": [["Sr", "4i", 0, 0, 0.1829], ["La", "2b", 0, 0.5, 0.5], ["Si", "4i", 0, 0, 0.3653], ["Si", "4j", 0.5, 0, 0.4365]]}}, "values": {"formation_energy_eV_per_atom": -0.594, "energy_above_hull_meV_per_atom": 21, "cohesive_energy_eV_per_atom": 4.34, "band_gap_eV": 0.0, "states_at_fermi_level_per_eV_per_atom": 0.48, "unenhanced_sommerfeld_coefficient_mJ_per_K2_per_mol_of_atoms": 1.12, "density_g_per_cm3": 4.09, "volume_Å3_per_atom": 24.76, "magnetic_order": "none", "dimensions_of_bonding": 3, "is_polar": false, "nearest_neighbours_Å": {"Si–Si": 2.37, "Sr–Si": 3.19, "La–Si": 3.29}, "neighbours": {"Sr": "7 Si (4 at 3.19, 2 at 3.22 and 1 at 3.39 Å), 2 La at 3.95 Å and 6 Sr (4 at 3.96 and 2 at 3.99 Å)", "La": "12 Si (8 at 3.29 and 4 at 3.43 Å), 4 Sr at 3.95 Å and 2 La at 3.99 Å", "Si1": "2 Si at 2.40 Å (112° apart), 5 Sr (4 at 3.19 and 1 at 3.39 Å) and 2 La at 3.43 Å", "Si2": "3 Si (1 at 2.37 and 2 at 2.40 Å), 2 Sr at 3.22 Å and 4 La at 3.29 Å"}, "lowest_mixture_of_other_formulas": [{"formula": "SrSi", "space_group": "Cmcm", "share_of_atoms": 0.571, "formation_energy_eV_per_atom": -0.547, "structure_is_from": "the Materials Project"}, {"formula": "LaSi2", "space_group": "I4_1/amd", "share_of_atoms": 0.429, "formation_energy_eV_per_atom": -0.705, "structure_is_from": "the Materials Project"}], "energy_above_that_mixture_meV_per_atom": 21}, "notes_on_the_results": {"notes": ["The relaxed crystal is itself among the listed phases, one from Alexandria.", "No moments survive from a start with parallel spins."]}, "run_times": {"relaxation_and_ground_state": ["The learned potential PET-MAD, first guess at the structure, which DFT may not use (7 atoms): 9 s on 4 vCPUs (AMD EPYC).", "r²SCAN single point, 4 runs (7 atoms): from 6 s (240 k-points, light settings) to 11 s (512 k-points) on 4 vCPUs (Intel Xeon), summing to 33 s.", "r²SCAN relaxation, 2 runs (7 atoms, 5 steps): 16 s (512 k-points) and 18 s (243 k-points) on 4 vCPUs (Intel Xeon).", "r²SCAN single point with band energies (7 atoms, 320 k-points, bands at 239 k-points): 14 s on 4 vCPUs (Intel Xeon 6975P-C).", "Together these used 6.0 vCPU-minutes."]}}